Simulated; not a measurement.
{"formula": "C24H20N4O4", "space_group": "P-1", "property": "spin–orbit splittings at the band edges", "method": {"name": "r²SCAN with spin–orbit coupling", "program": "dft", "known_error": "In our tests on 11 semiconductors with no atom heavier than tellurium, r²SCAN's split-off energies were typically 5% under the measured ones (in Carrier and Wei, arXiv:cond-mat/0403409), while its gaps are usually too narrow, and its spin splittings have had only one test against measurement (Sakano et al., arXiv:1205.3005)."}, "notes": ["The bands, and so the gap, were made self-consistent with spin–orbit coupling, with no atom moved.", "The crystal has an inversion, which with time reversal keeps every level twofold, so no band's spins are split.", "Coordinates of k are in the reciprocal axes of the conventional cell.", "The remaining notes are on the crystal's structure and ground state.", "In a crystal of molecules, the gap in r²SCAN+rVV10 was typically 35 to 45% narrower than by G₀W₀ in our tests."], "structure": {"cell": {"a": 7.468, "b": 8.823, "c": 8.931, "alpha": 61.06, "beta": 73.02, "gamma": 69.14}, "sites": [["C", "2i", 0.0242, 0.0131, 0.3345], ["C", "2i", 0.0308, 0.1327, 0.5241], ["C", "2i", 0.0558, 0.1468, 0.357], ["C", "2i", 0.1179, 0.3029, 0.2028], ["C", "2i", 0.2491, 0.8063, 0.0433], ["C", "2i", 0.3233, 0.4682, 0.596], ["C", "2i", 0.3255, 0.9509, 0.9384], ["C", "2i", 0.3573, 0.6885, 0.8342], ["C", "2i", 0.3919, 0.4382, 0.4481], ["C", "2i", 0.4258, 0.9601, 0.776], ["C", "2i", 0.4295, 0.5317, 0.6486], ["C", "2i", 0.4423, 0.8324, 0.7229], ["H", "2i", 0.0404, 0.029, 0.2036], ["H", "2i", 0.056, 0.2371, 0.5406], ["H", "2i", 0.1731, 0.7816, 0.1731], ["H", "2i", 0.1826, 0.449, 0.6688], ["H", "2i", 0.2022, 0.5692, 0.0857], ["H", "2i", 0.2683, 0.4697, 0.8943], ["H", "2i", 0.308, 0.0526, 0.9803], ["H", "2i", 0.3015, 0.3999, 0.4038], ["H", "2i", 0.4919, 0.0705, 0.6902], ["H", "2i", 0.5187, 0.8417, 0.5972], ["O", "2i", 0.128, 0.4254, 0.2342], ["O", "2i", 0.1572, 0.3029, 0.0566], ["N", "2i", 0.2661, 0.6814, 0.9917], ["N", "2i", 0.352, 0.5564, 0.8011]], "relaxed_in": "r²SCAN+rVV10", "starting_structure": "a measured one from the Crystallography Open Database"}, "values": {"r²SCAN_gap_without_the_coupling_eV": 2.43, "r²SCAN_gap_with_the_coupling_eV": 2.43, "valence_top_at": "zone-boundary point k = (0, 0.5, 0)", "conduction_bottom_at": "near k = (−0.19, 0.21, 0.12)", "valence_spin_splitting_meV": 0, "valence_spin_splitting_coefficient_α_eV_Å": 0, "conduction_spin_splitting_meV": 0, "conduction_spin_splitting_coefficient_α_eV_Å": 0}, "ground_state": {"method": "r²SCAN+rVV10", "program": "dft", "energy_above_hull_meV_per_atom": 182, "magnetic_order": "none"}, "notes_on_the_results": {"notes": ["Without the coupling, neither edge is a threefold level that lies clear of the other bands, so no split-off energy is given.", "The remaining notes are on the crystal's structure and ground state.", "Its volume ends 8% smaller than in the measured structure from which it began. The calculation leaves out thermal and zero-point expansion."]}, "run_times": {"this_property": ["r²SCAN single point, 2 runs (52 atoms): 8 s (3×3×3 k-mesh) and 11 s (80 k-points) on 16 vCPUs (AMD EPYC).", "r²SCAN single point with band energies, 3 runs (52 atoms, 3×3×3 k-mesh): from 11 s (bands at 30 k-points) to 20 s (bands at 107 k-points) on 16 vCPUs (AMD EPYC), summing to 46 s.", "r²SCAN+SOC single point with band energies (52 atoms, 3×3×3 k-mesh, with a search for the band edges over many further k-points): 23 s on 16 vCPUs (AMD EPYC).", "Together these used 23 vCPU-minutes."]}}